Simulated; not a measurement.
{"formula": "InSbS", "space_group": "Cm", "property": "Seebeck coefficient against doping and temperature", "of": {"carriers": "electrons"}, "method": {"name": "Boltzmann equation at a constant relaxation time, on HSE06's bands with spin–orbit coupling, as our own script fitted them to its levels and r²SCAN's", "program": "The DFT code and BoltzTraP2 26.3.1", "known_error": "In our tests on 16 doped crystals with gaps under 1 eV in r²SCAN, it missed 66 measured coefficients by 20 μV/K in the median, and nine in ten by under 70."}, "notes": ["BoltzTraP2 interpolated the bands from 536 k-points that symmetry leaves distinct, and misses further points near the edges by about 1 meV.", "Each mass is that of one parabolic band with as many electrons and the same conductivity or Seebeck coefficient.", "The values without an axis are for grains of all orientations side by side. In so low a symmetry the axes are the conductivity's principal ones, which are found anew at each doping and temperature.", "While one sign of carrier conducts, the coefficient depends on how the relaxation time changes with energy, and not on its length. The second set of values has scattering in proportion to the density of states, which in doped crystals missed measurements by more, nearly always falling short, and sometimes had the wrong sign.", "Doping only moves the Fermi level in the static crystal's bands, which is crude at 10²¹ per cm³. Phonon drag and polarons are left out, and whether the crystal can be so doped or so heated isn't calculated.", "The remaining notes are on the crystal's structure and ground state.", "Without spin–orbit coupling, a narrow gap in r²SCAN+rVV10 of a compound of Sb, Te, Hg or Tl can be too wide as well as too narrow."], "caution": "Some of these results are doubtful; see the notes after them.", "values": {"net_doping_per_cm3": [1e+18, 1e+19, 1e+20, 1e+21], "seebeck_coefficient_microvolt_per_K": {"300 K": [-332, -164, -65, null], "600 K": [-461, -273, -132, -66], "900 K": [-548, -355, -192, -92]}, "seebeck_coefficient_with_scattering_by_density_of_states_microvolt_per_K": {"300 K": [-258, -90, -20, null], "600 K": [-361, -175, -46, -3], "900 K": [-431, -239, -81, -7]}, "seebeck_coefficient_by_axis_microvolt_per_K": {"best conducting": {"300 K": [-334, -165, -63, null], "600 K": [-459, -270, -125, -55], "900 K": [-539, -346, -179, -79]}, "second": {"300 K": [-332, -163, -64, null], "600 K": [-459, -271, -130, -73], "900 K": [-548, -355, -193, -102]}, "third": {"300 K": [-331, -163, -75, null], "600 K": [-472, -286, -155, -72], "900 K": [-573, -382, -220, -99]}}, "conductivity_over_relaxation_time_1e18_per_ohm_m_s": {"300 K": [0.12, 1.2, 9.9, null], "600 K": [0.11, 1.1, 9.3, 64], "900 K": [0.095, 0.94, 8.5, 61]}, "conductivity_over_relaxation_time_by_axis_1e18_per_ohm_m_s": {"best conducting": {"300 K": [0.17, 1.7, 14, null], "600 K": [0.15, 1.5, 13, 75], "900 K": [0.13, 1.3, 12, 70]}, "second": {"300 K": [0.13, 1.3, 11, null], "600 K": [0.12, 1.2, 10, 72], "900 K": [0.11, 1.0, 9.4, 70]}, "third": {"300 K": [0.053, 0.51, 4.5, null], "600 K": [0.049, 0.48, 4.7, 45], "900 K": [0.048, 0.47, 4.6, 43]}}, "undoped_seebeck_coefficient_microvolt_per_K": {"600 K": -372, "900 K": -256}, "undoped_seebeck_coefficient_with_scattering_by_density_of_states_microvolt_per_K": {"600 K": -896, "900 K": -566}, "undoped_seebeck_coefficient_by_axis_microvolt_per_K": {"best conducting": {"600 K": -633, "900 K": -418}, "second": {"600 K": -43, "900 K": -37}, "third": {"600 K": -428, "900 K": -312}}, "undoped_conductivity_over_relaxation_time_1e18_per_ohm_m_s": {"600 K": 4.1e-05, "900 K": 0.0039}, "undoped_conductivity_over_relaxation_time_by_axis_1e18_per_ohm_m_s": {"best conducting": {"600 K": 5e-05, "900 K": 0.0048}, "second": {"600 K": 4.5e-05, "900 K": 0.0042}, "third": {"600 K": 2.7e-05, "900 K": 0.0027}}, "undoped_carriers_of_each_sign_per_cm3": {"600 K": 260000000000000.0, "900 K": 2.7e+16}, "fermi_level_above_the_conduction_band_bottom_eV": {"300 K": [-0.03, 0.05, 0.21, null], "600 K": [-0.13, 0.0, 0.18, 0.49], "900 K": [-0.26, -0.08, 0.14, 0.47]}, "conductivity_mass_in_electron_masses": {"300 K": [0.23, 0.24, 0.29, null], "600 K": [0.26, 0.27, 0.3, 0.44], "900 K": [0.3, 0.3, 0.33, 0.46]}, "seebeck_mass_in_electron_masses": {"300 K": [0.28, 0.32, 0.48, null], "600 K": [0.39, 0.41, 0.55, 1.1], "900 K": [0.51, 0.53, 0.64, 1.1]}, "highest_power_factor_over_relaxation_time_1e10_W_per_m_K2_s": {"300 K": 7.8, "600 K": 28, "900 K": 52}, "doping_at_that_power_factor_per_cm3": {"300 K": 1e+21, "600 K": 1e+21, "900 K": 9e+20}, "seebeck_coefficient_at_that_power_factor_microvolt_per_K": {"300 K": -35, "600 K": -66, "900 K": -97}, "with_a_coefficient_of_at_least_100_microvolt_per_K": {"highest_power_factor_over_relaxation_time_1e10_W_per_m_K2_s": {"300 K": 4.0, "600 K": 21, "900 K": 52}, "doping_at_that_power_factor_per_cm3": {"300 K": 4e+19, "600 K": 3e+20, "900 K": 8e+20}, "seebeck_coefficient_at_that_power_factor_microvolt_per_K": {"300 K": -101, "600 K": -100, "900 K": -101}}, "gap_of_these_bands_eV": 1.22}, "structure": {"cell": {"a": 12.817, "b": 4.022, "c": 7.246, "beta": 116.95}, "sites": [["In", "2a", 0, 0, 0], ["In", "2a", 0.2284, 0, 0.6379], ["Sb", "2a", 0.2304, 0, 0.0294], ["Sb", "2a", 0.8893, 0, 0.2636], ["S", "2a", 0.4455, 0, 0.7499], ["S", "2a", 0.6428, 0, 0.4222]], "relaxed_in": "r²SCAN+rVV10", "starting_structure": "a calculated one from the Alexandria database"}, "ground_state": {"method": "r²SCAN+rVV10", "program": "dft", "energy_above_hull_meV_per_atom": 70, "magnetic_order": "none"}, "notes_on_the_results": {"notes": ["The bands are r²SCAN's, corrected by a fit to HSE06's own levels at 56 k-points. Near the edges the fit misses a point that is left out of it by about 3 meV, on average.", "The bands have a gap of 1.22 eV, against a gap of 0.94 eV in r²SCAN with spin–orbit coupling.", "Within 0.3 eV of their bottom, the conduction bands have minima at a point near k = (0.58, 0, 0.07) (2 valleys, in one spin–orbit branch), at a point near k = (0.6, 0, 0.05) (2 valleys, in one spin–orbit branch, 0.08 eV higher), at a point near k = (0.01, 0.26, 0) (2 valleys, in one spin–orbit branch, 0.26 eV higher) and at a point near k = (1, 0.42, −0.5) (2 valleys, in one spin–orbit branch, 0.27 eV higher). Here k is in the reciprocal axes of the conventional cell. Valleys with a barrier of under 15 meV between them count as one. Where the coupling parts the spins, a valley that is named for a point may lie beside it.", "The undoped values hang on the gap, and the coefficient above all on the assumption that electrons and holes have the same relaxation time. At 600 and 900 K they hold only for a perfect crystal, since a real one's defects can outnumber so few carriers. At 600 K the coefficient can be tens of μV/K off, since the sums count no state over 18 kT from the Fermi level. At 300 K the gap is too wide for the sums to give them.", "A null Seebeck coefficient at one doping is where the Fermi level would lie over 0.5 eV beyond the gap, which wasn't calculated.", "The highest power factor is sought among the dopings of 10¹⁷ to 10²¹ per cm³ that give the coefficient the carriers' own sign, and leave the Fermi level within 0.5 eV of the gap. At 300 and 600 K it is still rising at one of those limits. At 300, 600 and 900 K its coefficient is under 100 μV/K in size, so the carriers' own conduction of heat would leave a poor thermoelectric.", "The remaining notes are on the crystal's structure and ground state.", "The crystal lies 70 meV per atom above another structure of this formula, one from our own calculations in space group Pnma."]}, "run_times": {"this_property": ["r²SCAN single point, 2 runs (6 atoms): 7 s (60 k-points) and 18 s (240 k-points) on 4 vCPUs (AMD EPYC).", "r²SCAN single point with band energies, 4 runs (6 atoms, 60 k-points): from 9 s (bands at 11 k-points) to 14 s (bands at 117 k-points) on 4 vCPUs (AMD EPYC), summing to 43 s.", "r²SCAN+SOC single point with band energies, 5 runs (6 atoms, 60 k-points): from 20 s (bands at 69 k-points) to 25 s (bands at 131 k-points) on 16 vCPUs (AMD EPYC), summing to 2.0 min.", "r²SCAN+SOC single point with band energies, 2 runs (6 atoms, 60 k-points): 23 s (bands at 8 k-points) and 24 s (bands at 13 k-points) on 4 vCPUs (AMD EPYC).", "Gaussian-process model of a hybrid's correction to the bands, 3 runs: 2 s each on 4 vCPUs (AMD EPYC), summing to 6 s.", "HSE06+SOC single point with band energies, 2 runs (6 atoms, 36 k-points, light settings): 76 s (bands at 19 k-points) and 2.0 min (bands at 24 k-points) on 16 vCPUs (AMD EPYC).", "BoltzTraP2, band interpolation and Boltzmann transport (6 atoms, 12 bands, 536 irreducible k-points): 8 s on 4 vCPUs (AMD EPYC).", "BoltzTraP2, band interpolation and search for valleys (6 atoms, 12 bands, 536 irreducible k-points): 6 s on 4 vCPUs (AMD EPYC).", "Together these used 92 vCPU-minutes."]}}